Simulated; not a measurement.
{"formula": "KBi3O4Br2", "space_group": "Amm2", "property": "band gap", "method": {"name": "HSE06, without phonons or spin–orbit coupling, but for the values that name the coupling", "program": "dft", "known_error": "In our tests on 56 compounds of Tl, Pb or Bi, HSE06 without spin–orbit coupling missed the measured gap by 0.5 eV on average, and was usually too wide."}, "notes": ["HSE06's band edges were sought on its k-mesh, at points where the ground state's bands lie at or near their edges, and where its own levels pointed to a narrower gap. So a place that symmetry doesn't fix is usually taken from those bands, and is only rough.", "The change that spin–orbit coupling makes to the gap is from HSE06 made self-consistent with it.", "In our tests on 16 gaps under 4 eV, HSE06 with the coupling was 0.2 eV narrower than measured on average, and it can be 1 eV narrower in an ionic crystal.", "Coordinates of k are in the reciprocal axes of the conventional cell."], "values": {"band_gap_eV": 3.28, "gap_type": "indirect", "valence_top_at": "near k = (0.5, 0.33, 1)", "conduction_bottom_at": "zone-boundary point k = (0, 0, 1)", "least_direct_gap_eV": 3.68, "least_direct_gap_at": "Γ", "band_gap_with_spin_orbit_eV": 2.83, "least_direct_gap_with_spin_orbit_eV": 3.29}, "structure": {"cell": {"a": 5.625, "b": 5.616, "c": 13.19}, "sites": [["K", "2a", 0, 0, 0], ["Bi", "2a", 0, 0, 0.2909], ["Bi", "2b", 0.5, 0, 0.4564], ["Bi", "2b", 0.5, 0, 0.7899], ["O", "8f", 0.2616, 0.2381, 0.3709], ["Br", "2a", 0, 0, 0.6403], ["Br", "2b", 0.5, 0, 0.1285]], "relaxed_in": "r²SCAN", "starting_structure": "a calculated one, made by putting other elements into a structure from the Materials Project or the Crystallography Open Database and relaxing it with the learned potential PET-OMat"}, "ground_state": {"method": "r²SCAN", "program": "dft", "energy_above_hull_meV_per_atom": 8, "band_gap_eV": 2.76, "band_gap_with_spin_orbit_eV": 2.31, "magnetic_order": "none"}, "notes_on_the_results": {"notes": ["The remaining notes are on the crystal's structure and ground state.", "The crystal lies 8 meV per atom above another structure of this formula, one built by analogy with a form of LiBi₃O₄Br₂, in space group Cmcm."]}, "run_times": {"this_property": ["HSE06 single point with band energies, 2 runs (10 atoms): 11 s (3×3×3 k-mesh, bands at 4 k-points) and 15 s (48 k-points, bands at 1 k-point) on 16 vCPUs (AMD EPYC).", "HSE06+SOC single point with band energies (10 atoms, 3×3×3 k-mesh, bands at 4 k-points): 66 s on 16 vCPUs (AMD EPYC).", "Together these used 25 vCPU-minutes."]}}